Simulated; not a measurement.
{"subject": "Diffusion of Cl along the (20-21)[1-210] symmetric tilt boundary of Ru (hcp)", "series": ["Solutes and the host's own atoms diffusing along the (20-21)[1-210] symmetric tilt boundary of Ru (hcp), in which the moving element changes", "Diffusion of Cl along grain boundaries of Ru (hcp), in which the boundary changes", "Diffusion of Cl along the (20-21)[1-210] symmetric tilt boundary of metals, in which the host changes"], "method": "Plane-wave PAW r²SCAN, at a cutoff of 450 eV, with no spin–orbit coupling, zero-point energy, tunnelling or entropy. The periodic cell has 132 sites and one defect, 8.1 Å from its images. Its size is fixed, as are the atoms at its second boundary, 12.5 Å away. The perfect crystal's cell has 96 sites, and meshes that are about as dense. A learned potential proposed the defect's forms and the hops between them, some of several atoms at once, within about 4.5 Å of the boundary. An optimiser of ours then relaxed on r²SCAN's forces the forms that might be lowest, and the forms and saddles of the lowest routes, aiming at 0.03 eV/Å, on 5 k-points and with a Gaussian smearing of 0.25 eV. Those runs had no spin. Hops in which atoms pass from site to site in a ring round the cell were left out. Each relaxed hop was traced from end to end, in steps that move no atom by more than about 1 Å, so a short one may have no points but its ends and its top. No frequencies were calculated. Each energy is a single point on 33 k-points, with a search for lower electronic states, extrapolated from a smearing of 0.15 eV. There the program solves a few k-points and interpolates to the rest, and the search's trials take a coarser mesh. The other methods are such single points on r²SCAN's deciding structures, on 33 k-points, scaled to their own volume of Ru: PBEsol (390 eV, lengths × 0.9954) and RPBE (390 eV, lengths × 1.0116). Lengths, charges and moments are r²SCAN's. A route is a chain of hops that carries Cl on without end, at least partly along the named direction, and its migration barrier is its highest point over that defect's lowest form. A guest and its vacancy or extra atom travel together, within about half the cell's width, so routes on which they part are left out. Each activation energy counts from the lowest state in its own cell, so where the boundary binds the mover it can have a higher one than the crystal and still carry more. An activation energy adds the cost of forming that defect from the lowest state of Cl in the same cell, with the host's atoms taken from or given to the perfect crystal.", "known_errors": "In random cases without a gap, a second search, twice as hard and on another potential, changed the easiest direction's value by 0.03 eV on average (2% of the mean value), and by over 0.1 eV in 4 of 32, and the other direction's by 0.02 eV on average (1% of the mean value), and by over 0.1 eV in 3 of 32. In tests, mostly of metals' grain boundaries, a new search in a cell of about twice the area changed the easiest direction's value by 0.15 eV on average (8% of the mean value), and by over 0.1 eV in 7 of 12, and the other direction's by 0.13 eV on average (6% of the mean value), and by over 0.1 eV in 3 of 11. One ordered boundary or interface at 0 K isn't a real one, which is more disordered and has many routes.", "lab_check": "This sort missed its lab check, of activation energies in metals. Differences between guests in one metal were off by 0.41 eV, or 148% of their measured size. Differences between metals' self-diffusion were off by 0.50 eV, or 54% of their measured size. Most guests' measurements are of the triple product, which includes segregation, and were compared with the route's top over the guest in the perfect crystal. The median of three of our higher-energy boundaries stood for a polycrystal. Each was taken in its easiest direction, though a real polycrystal needs the harder ones too.", "clean_boundary": {"method": "r²SCAN", "crystal": "hcp", "disorientation_deg": 30.73, "energy_J_m2": 1.03, "excess_volume_A": 0.12, "work_of_separation_J_m2": 5.5, "roomiest_hole_radius_A": 2.03, "roomiest_hole_radius_in_the_bulk_A": 1.89, "repeat_in_coincidence_cells": 1, "found_by": "A search of 1,447 trials on interatomic potentials, ranked by the learned PET-MAD, varied the grains' slide, the boundary's number of atoms and its repeat, at the crystal's composition. r²SCAN relaxed the lowest candidates, and this is the lowest of those that ended soundly, or the simplest that ties with it."}, "in_the_perfect_crystal": [{"defect": "Cl on a site", "searched": {"PET-MAD": {"starts": 5, "forms": 1}, "r²SCAN": {"forms": 1}}, "forms": [{"form": "A", "Cl": {"neighbours_A": {"Ru": [2.31, 2.31, 2.31]}, "next_atom_beyond_those_A": 2.82, "Voronoi_volume_A3": 14.2, "from_the_nearest_Ru_site_A": 0.53, "Bader_charge_e": -0.48}, "over_the_lowest_form_eV": {"r²SCAN": 0.0}}], "lowest_form_over_the_lowest_state_of_Cl_here_eV": {"r²SCAN": 0.0, "PBEsol": 0.0, "RPBE": 0.0}}, {"defect": "Cl in place of Ru, with one Ru vacancy", "searched": {"PET-MAD": {"starts": 40, "forms": 15, "paths": 61}, "r²SCAN": {"forms": 2, "paths": 2, "further_tops_looked_at": 4}}, "forms": [{"form": "A", "Cl": {"neighbours_A": {"Ru": [2.37, 2.37, 2.37, 2.37]}, "next_atom_beyond_those_A": 3.05, "Voronoi_volume_A3": 17.1, "from_the_nearest_Ru_site_A": 1.31, "Bader_charge_e": -0.52}, "emptiest_Ru_site_before_it_was_emptied": {"neighbours_A": {"Ru": [2.64, 2.64, 2.64, 2.64, 2.64, 2.64, 2.7, 2.7, 2.7, 2.7, 2.7, 2.7]}, "next_atom_beyond_those_A": 3.78, "Voronoi_volume_A3": 13.5}, "nearest_atom_to_that_site_now_A": 1.33, "Cl_to_that_A": 1.33, "over_the_lowest_form_eV": {"r²SCAN": 0.0}}, {"form": "B", "Cl": {"neighbours_A": {"Ru": [2.34, 2.34, 2.34, 2.51, 2.96, 2.96, 2.97, 2.97]}, "next_atom_beyond_those_A": 3.54, "Voronoi_volume_A3": 16.9, "from_the_nearest_Ru_site_A": 1.35, "Bader_charge_e": -0.53}, "emptiest_Ru_site_before_it_was_emptied": {"neighbours_A": {"Ru": [2.64, 2.64, 2.64, 2.64, 2.64, 2.64, 2.7, 2.7, 2.7, 2.7, 2.7, 2.7]}, "next_atom_beyond_those_A": 3.78, "Voronoi_volume_A3": 13.5}, "nearest_atom_to_that_site_now_A": 1.35, "Cl_to_that_A": 1.35, "over_the_lowest_form_eV": {"r²SCAN": 0.09}}], "lowest_form_over_the_lowest_state_of_Cl_here_eV": {"r²SCAN": 1.2, "PBEsol": 1.57, "RPBE": 1.21}, "main_hops": [{"hop": 1, "between_forms": ["B", "B"], "atoms_that_move_A": [["Ru", 2.81], ["Cl", 1.24]], "Cl_at_the_top": {"neighbours_A": {"Ru": [2.3, 2.39, 2.39, 2.4, 2.4, 2.79, 2.81, 2.9, 2.9, 2.9, 2.9]}, "next_atom_beyond_those_A": 3.6, "Voronoi_volume_A3": 12.8, "Bader_charge_e": -0.57}, "top_over_its_two_ends_eV": {"r²SCAN": [2.84, 2.84]}, "top_over_the_lowest_form_eV": {"r²SCAN": 2.93}}, {"hop": 2, "between_forms": ["A", "B"], "atoms_that_move_A": [["Ru", 2.73], ["Cl", 1.34]], "Cl_at_the_top": {"neighbours_A": {"Ru": [2.33, 2.4, 2.42, 2.44, 2.46]}, "next_atom_beyond_those_A": 2.76, "Voronoi_volume_A3": 13.5, "Bader_charge_e": -0.55}, "top_over_its_two_ends_eV": {"r²SCAN": [2.97, 2.88]}, "top_over_the_lowest_form_eV": {"r²SCAN": 2.97}}], "lowest_route_in_any_direction": {"hops_in_a_repeat": 3, "repeat_A": 2.7, "highest_hop": 2, "migration_barrier_eV": {"r²SCAN": 2.97, "PBEsol": 2.86, "RPBE": 2.73}}}, {"defect": "Cl as an interstitial, or on a site beside an interstitial Ru atom", "searched": {"PET-MAD": {"starts": 57, "forms": 6, "paths": 45}, "r²SCAN": {"forms": 2, "paths": 1}}, "forms": [{"form": "A", "Cl": {"neighbours_A": {"Ru": [2.11, 2.11, 2.11, 2.18, 2.18, 2.18]}, "next_atom_beyond_those_A": 3.3, "Voronoi_volume_A3": 9.9, "from_the_nearest_Ru_site_A": 1.81, "Bader_charge_e": -0.65}, "over_the_lowest_form_eV": {"r²SCAN": 0.0}}, {"form": "B", "Cl": {"neighbours_A": {"Ru": [2.04, 2.06, 2.06, 2.06]}, "next_atom_beyond_those_A": 2.77, "Voronoi_volume_A3": 11.5, "from_the_nearest_Ru_site_A": 1.51, "Bader_charge_e": -0.51}, "over_the_lowest_form_eV": {"r²SCAN": 0.1}}], "lowest_form_over_the_lowest_state_of_Cl_here_eV": {"r²SCAN": 3.12, "PBEsol": 3.12, "RPBE": 3.0}, "main_hops": [{"hop": 1, "between_forms": ["A", "B"], "atoms_that_move_A": [["Cl", 1.67]], "Cl_at_the_top": {"neighbours_A": {"Ru": [2.03, 2.03, 2.03]}, "next_atom_beyond_those_A": 2.45, "Voronoi_volume_A3": 10.7, "Bader_charge_e": -0.61}, "top_over_its_two_ends_eV": {"r²SCAN": [0.89, 0.79]}, "top_over_the_lowest_form_eV": {"r²SCAN": 0.89}}], "lowest_route_in_any_direction": {"hops_in_a_repeat": 2, "repeat_A": 2.7, "highest_hop": 1, "migration_barrier_eV": {"r²SCAN": 0.89, "PBEsol": 0.96, "RPBE": 0.82}}}], "at_the_boundary": [{"defect": "Cl on a site", "searched": {"PET-MAD": {"starts": 25, "forms": 9}, "r²SCAN": {"forms": 1}}, "forms": [{"form": "A", "Cl": {"height_A": 1.01, "neighbours_A": {"Ru": [2.28, 2.31, 2.31]}, "next_atom_beyond_those_A": 2.79, "Voronoi_volume_A3": 14.8, "from_the_nearest_Ru_site_A": 0.52, "Bader_charge_e": -0.5}, "over_the_lowest_form_eV": {"r²SCAN": 0.0}}], "lowest_form_over_the_lowest_state_of_Cl_here_eV": {"r²SCAN": 0.0, "PBEsol": 0.0, "RPBE": 0.0}}, {"defect": "Cl in place of Ru, with one Ru vacancy", "searched": {"PET-MAD": {"starts": 198, "forms": 161, "paths": 378}, "r²SCAN": {"forms": 14, "paths": 13, "further_tops_looked_at": 10}}, "forms": [{"form": "A", "Cl": {"height_A": 0.89, "neighbours_A": {"Ru": [2.34, 2.35, 2.39, 2.39, 2.62]}, "next_atom_beyond_those_A": 3.02, "Voronoi_volume_A3": 16.2, "from_the_nearest_Ru_site_A": 1.38, "Bader_charge_e": -0.55}, "emptiest_Ru_site_before_it_was_emptied": {"height_A": 1.18, "neighbours_A": {"Ru": [2.35, 2.59, 2.59, 2.62, 2.62, 2.66, 2.66, 2.7, 2.7, 2.73]}, "next_atom_beyond_those_A": 3.58, "Voronoi_volume_A3": 13.9}, "nearest_atom_to_that_site_now_A": 1.39, "Cl_to_that_A": 1.39, "over_the_lowest_form_eV": {"r²SCAN": 0.0}}, {"form": "B", "Cl": {"height_A": 0.82, "neighbours_A": {"Ru": [2.38, 2.39, 2.47, 2.48, 2.67]}, "next_atom_beyond_those_A": 3.1, "Voronoi_volume_A3": 17.2, "from_the_nearest_Ru_site_A": 1.36, "Bader_charge_e": -0.52}, "emptiest_Ru_site_before_it_was_emptied": {"height_A": 1.18, "neighbours_A": {"Ru": [2.35, 2.59, 2.59, 2.62, 2.62, 2.66, 2.66, 2.7, 2.7, 2.73]}, "next_atom_beyond_those_A": 3.58, "Voronoi_volume_A3": 13.9}, "nearest_atom_to_that_site_now_A": 1.4, "Cl_to_that_A": 1.4, "over_the_lowest_form_eV": {"r²SCAN": 0.26}}, {"form": "C", "Cl": {"height_A": 0.93, "neighbours_A": {"Ru": [2.34, 2.38, 2.49, 2.5]}, "next_atom_beyond_those_A": 2.82, "Voronoi_volume_A3": 14.9, "from_the_nearest_Ru_site_A": 0.59, "Bader_charge_e": -0.51}, "emptiest_Ru_site_before_it_was_emptied": {"height_A": 1.18, "neighbours_A": {"Ru": [2.35, 2.59, 2.59, 2.62, 2.62, 2.66, 2.66, 2.7, 2.7, 2.73]}, "next_atom_beyond_those_A": 3.58, "Voronoi_volume_A3": 13.9}, "nearest_atom_to_that_site_now_A": 2.13, "Cl_to_that_A": 4.22, "over_the_lowest_form_eV": {"r²SCAN": 1.53}}, {"form": "D", "Cl": {"height_A": 1.11, "neighbours_A": {"Ru": [2.35, 2.37, 2.37, 2.48]}, "next_atom_beyond_those_A": 2.88, "Voronoi_volume_A3": 16.9, "from_the_nearest_Ru_site_A": 1.31, "Bader_charge_e": -0.53}, "emptiest_Ru_site_before_it_was_emptied": {"height_A": 0.0, "neighbours_A": {"Ru": [2.64, 2.64, 2.66, 2.66, 2.66, 2.66, 2.66, 2.66, 2.66, 2.66, 2.7, 2.7]}, "next_atom_beyond_those_A": 3.72, "Voronoi_volume_A3": 13.4}, "nearest_atom_to_that_site_now_A": 1.35, "Cl_to_that_A": 1.35, "over_the_lowest_form_eV": {"r²SCAN": 1.78}}, {"form": "E", "Cl": {"height_A": 2.56, "neighbours_A": {"Ru": [2.35, 2.37, 2.4, 2.41]}, "next_atom_beyond_those_A": 2.84, "Voronoi_volume_A3": 14.1, "from_the_nearest_Ru_site_A": 0.54, "Bader_charge_e": -0.51}, "emptiest_Ru_site_before_it_was_emptied": {"height_A": 1.33, "neighbours_A": {"Ru": [2.62, 2.62, 2.63, 2.64, 2.65, 2.65, 2.66, 2.66, 2.66, 2.7, 2.7]}, "next_atom_beyond_those_A": 3.62, "Voronoi_volume_A3": 13.9}, "nearest_atom_to_that_site_now_A": 2.58, "Cl_to_that_A": 5.55, "over_the_lowest_form_eV": {"r²SCAN": 2.91}}], "lowest_form_over_the_lowest_state_of_Cl_here_eV": {"r²SCAN": 0.5, "PBEsol": 0.67, "RPBE": 0.49}, "main_hops": [{"hop": 1, "between_forms": ["A", "B"], "atoms_that_move_A": [["Ru", 2.77], ["Cl", 1.33]], "Cl_at_the_top": {"height_A": 1.2, "neighbours_A": {"Ru": [2.36, 2.4, 2.5, 2.56, 2.6, 2.72, 2.77, 2.99, 3.06]}, "next_atom_beyond_those_A": 3.45, "Voronoi_volume_A3": 14.9, "Bader_charge_e": -0.56}, "top_over_its_two_ends_eV": {"r²SCAN": [1.96, 1.7]}, "top_over_the_lowest_form_eV": {"r²SCAN": 1.96}}, {"hop": 2, "between_forms": ["one that isn't listed", "C"], "atoms_that_move_A": [["Ru", 2.52], ["Cl", 1.04]], "Cl_at_the_top": {"height_A": 1.31, "neighbours_A": {"Ru": [2.3, 2.33, 2.35]}, "next_atom_beyond_those_A": 2.87, "Voronoi_volume_A3": 15.9, "Bader_charge_e": -0.52, "moment_muB": 0.02}, "top_over_the_lowest_form_eV": {"r²SCAN": 1.98}}, {"hop": 3, "between_forms": ["C", "B"], "atoms_that_move_A": [["Ru", 2.61], ["Cl", 1.39]], "Cl_at_the_top": {"height_A": 1.06, "neighbours_A": {"Ru": [2.39, 2.44, 2.46, 2.57, 2.59]}, "next_atom_beyond_those_A": 2.86, "Voronoi_volume_A3": 15.8, "Bader_charge_e": -0.51}, "top_over_its_two_ends_eV": {"r²SCAN": [0.46, 1.73]}, "top_over_the_lowest_form_eV": {"r²SCAN": 1.99}}, {"hop": 4, "between_forms": ["E", "one that isn't listed"], "atoms_that_move_A": [["Ru", 2.56]], "Ru_at_the_top": {"height_A": 0.14, "neighbours_A": {"Ru": [2.6, 2.61, 2.63, 2.68, 2.69, 2.75, 2.84, 2.98, 3.04, 3.18]}, "next_atom_beyond_those_A": 3.35, "Voronoi_volume_A3": 17.6, "Bader_charge_e": 0.09, "moment_muB": 1.04}, "top_over_the_lowest_form_eV": {"r²SCAN": 3.87}}, {"hop": 5, "between_forms": ["one that isn't listed", "D"], "atoms_that_move_A": [["Ru", 2.77], ["Cl", 1.58]], "Cl_at_the_top": {"height_A": 1.77, "neighbours_A": {"Ru": [2.24, 2.32, 2.47, 2.49, 2.72]}, "next_atom_beyond_those_A": 2.97, "Voronoi_volume_A3": 14.9, "Bader_charge_e": -0.54}, "top_over_the_lowest_form_eV": {"r²SCAN": 3.89}}, {"hop": 6, "between_forms": ["D", "E"], "atoms_that_move_A": [["Ru", 2.59], ["Cl", 1.72]], "Cl_at_the_top": {"height_A": 1.71, "neighbours_A": {"Ru": [2.32, 2.37, 2.45, 2.57, 2.68, 2.93]}, "next_atom_beyond_those_A": 3.01, "Voronoi_volume_A3": 15.3, "Bader_charge_e": -0.51}, "top_over_its_two_ends_eV": {"r²SCAN": [2.17, 1.04]}, "top_over_the_lowest_form_eV": {"r²SCAN": 3.95}}], "lowest_route_along_[1-210]": {"hops_in_a_repeat": 6, "repeat_A": {"[1-210]": 2.7, "[10-1-4]": 0.0}, "highest_hop": 3, "migration_barrier_eV": {"r²SCAN": 1.99, "PBEsol": 2.09, "RPBE": 1.87}}, "lowest_route_along_[10-1-4]": {"hops_in_a_repeat": 13, "repeat_A": {"[1-210]": 4.06, "[10-1-4]": 8.84}, "highest_hop": 6, "migration_barrier_eV": {"r²SCAN": 3.95, "PBEsol": 4.12, "RPBE": 3.65}}}, {"defect": "Cl as an interstitial, or on a site beside an interstitial Ru atom", "searched": {"PET-MAD": {"starts": 138, "forms": 47, "paths": 420}, "r²SCAN": {"forms": 9, "paths": 12, "further_tops_looked_at": 16}}, "forms": [{"form": "A", "Cl": {"height_A": 0.0, "neighbours_A": {"Ru": [2.17, 2.17, 2.17, 2.17, 2.19, 2.19]}, "next_atom_beyond_those_A": 3.39, "Voronoi_volume_A3": 11.0, "from_the_nearest_Ru_site_A": 1.95, "Bader_charge_e": -0.63}, "over_the_lowest_form_eV": {"r²SCAN": 0.0}}, {"form": "B", "Cl": {"height_A": 0.6, "neighbours_A": {"Ru": [2.15, 2.15, 2.19, 2.22, 2.59, 2.62]}, "next_atom_beyond_those_A": 3.17, "Voronoi_volume_A3": 12.4, "from_the_nearest_Ru_site_A": 1.5, "Bader_charge_e": -0.55}, "over_the_lowest_form_eV": {"r²SCAN": 0.03}}, {"form": "C", "Cl": {"height_A": 0.0, "neighbours_A": {"Ru": [2.17, 2.17, 2.19, 2.19, 2.19, 2.19, 2.68]}, "next_atom_beyond_those_A": 3.35, "Voronoi_volume_A3": 10.4, "from_the_nearest_Ru_site_A": 1.92, "Bader_charge_e": -0.67}, "over_the_lowest_form_eV": {"r²SCAN": 0.04}}, {"form": "D", "Cl": {"height_A": 0.01, "neighbours_A": {"Ru": [2.18, 2.18, 2.19, 2.19, 2.2, 2.2, 2.68, 2.69]}, "next_atom_beyond_those_A": 3.47, "Voronoi_volume_A3": 10.1, "from_the_nearest_Ru_site_A": 2.02, "Bader_charge_e": -0.69}, "over_the_lowest_form_eV": {"r²SCAN": 0.08}}, {"form": "E", "Cl": {"height_A": 1.58, "neighbours_A": {"Ru": [2.12, 2.18, 2.2, 2.23, 2.25]}, "next_atom_beyond_those_A": 2.72, "Voronoi_volume_A3": 11.6, "from_the_nearest_Ru_site_A": 1.07, "Bader_charge_e": -0.58}, "Ru_atom_farthest_off_a_site": {"height_A": 0.68, "neighbours_A": {"Cl": [2.12], "Ru": [2.32, 2.35, 2.42, 2.6, 2.71, 2.72]}, "next_atom_beyond_those_A": 2.91, "Voronoi_volume_A3": 12.8, "from_the_nearest_Ru_site_A": 1.1}, "Cl_to_that_A": 2.12, "host_atoms_well_off_their_sites": 1, "over_the_lowest_form_eV": {"r²SCAN": 1.44}}], "lowest_form_over_the_lowest_state_of_Cl_here_eV": {"r²SCAN": 2.09, "PBEsol": 1.95, "RPBE": 1.99}, "main_hops": [{"hop": 1, "between_forms": ["C", "A"], "atoms_that_move_A": [["Cl", 1.55]], "Cl_at_the_top": {"height_A": 0.0, "neighbours_A": {"Ru": [2.1, 2.1, 2.13, 2.13]}, "next_atom_beyond_those_A": 2.66, "Voronoi_volume_A3": 11.0, "Bader_charge_e": -0.62}, "top_over_its_two_ends_eV": {"r²SCAN": [1.08, 1.12]}, "top_over_the_lowest_form_eV": {"r²SCAN": 1.12}}, {"hop": 2, "between_forms": ["E", "B"], "atoms_that_move_A": [["Cl", 3.35], ["Ru", 1.06]], "Cl_at_the_top": {"height_A": 1.01, "neighbours_A": {"Ru": [2.03, 2.07, 2.07, 2.25, 2.39]}, "next_atom_beyond_those_A": 2.99, "Voronoi_volume_A3": 11.5, "Bader_charge_e": -0.55}, "top_over_its_two_ends_eV": {"r²SCAN": [1.74, 3.15]}, "top_over_the_lowest_form_eV": {"r²SCAN": 3.18}}], "lowest_route_along_[1-210]": {"hops_in_a_repeat": 2, "repeat_A": {"[1-210]": 2.7, "[10-1-4]": 0.0}, "highest_hop": 1, "migration_barrier_eV": {"r²SCAN": 1.12, "PBEsol": 1.13, "RPBE": 1.04}}, "lowest_route_along_[10-1-4]": {"hops_in_a_repeat": 5, "repeat_A": {"[1-210]": 1.35, "[10-1-4]": 8.84}, "highest_hop": 2, "migration_barrier_eV": {"r²SCAN": 3.18, "PBEsol": 3.4, "RPBE": 2.94}}}], "result": {"in the perfect crystal": {"carried_in_r²SCAN_by": "Cl as an interstitial, or on a site beside an interstitial Ru atom", "activation_energy_eV": {"r²SCAN": 4.01, "PBEsol": 4.08, "RPBE": 3.82}}, "along [1-210]": {"carried_in_r²SCAN_by": "Cl in place of Ru, with one Ru vacancy", "activation_energy_eV": {"r²SCAN": 2.49, "PBEsol": 2.76, "RPBE": 2.36}}, "along [10-1-4]": {"carried_in_r²SCAN_by": "Cl in place of Ru, with one Ru vacancy", "activation_energy_eV": {"r²SCAN": 4.45, "PBEsol": 4.79, "RPBE": 4.15}}, "segregation_energy_eV_negative_if_bound": {"r²SCAN": -1.48, "PBEsol": -1.43, "RPBE": -1.33}, "easiest_top_over_the_lowest_state_in_the_perfect_crystal_eV": {"r²SCAN": 1.01, "PBEsol": 1.33, "RPBE": 1.02}, "easiest_direction_less_the_perfect_crystal_eV": {"r²SCAN": -1.52, "PBEsol": -1.31, "RPBE": -1.46}, "agreement": "The methods agree on the sign. In r²SCAN, PBEsol and RPBE the activation energy is lower along the boundary. They span 0.21 eV, or 14% of the largest.", "with_the_segregation_energy_counted": {"about": "That difference plus the segregation energy is the change in the activation energy of the flux of Cl, while it's dilute and in equilibrium with the perfect crystal. A strongly bound one soon fills its sites, and then gains less.", "easiest_direction_less_the_perfect_crystal_eV": {"r²SCAN": -3.0, "PBEsol": -2.75, "RPBE": -2.8}, "agreement": "The methods agree on the sign. In r²SCAN, PBEsol and RPBE that flux has a lower activation energy along the boundary. They span 0.25 eV, or 8% of the largest."}, "log10_rates": {"about": "The common logarithm of (kT/h) exp(−E/kT), per second, with that activation energy as E. The prefactor is assumed, and entropies and correlation are left out, so it may be off by a few powers of ten.", "at_100_C": {"easiest direction": {"r²SCAN": -20.7, "PBEsol": -24.4, "RPBE": -19.0, "spread": 5.4}, "perfect crystal": {"r²SCAN": -41.3, "PBEsol": -42.2, "RPBE": -38.7, "spread": 3.5}}, "at_400_C": {"easiest direction": {"r²SCAN": -5.5, "PBEsol": -7.5, "RPBE": -4.5, "spread": 3.0}, "perfect crystal": {"r²SCAN": -16.9, "PBEsol": -17.4, "RPBE": -15.5, "spread": 1.9}}}}, "structures": {"of": "Cl in place of Ru, with one Ru vacancy, at the boundary, relaxed in r²SCAN", "cell_A": [[8.1123, 0.0, 0.0], [-4.0562, 8.8405, 0.0], [0.0, 0.0, 25.0707]], "boundary_at_z_A": 12.54, "symbols": "Ru Ru Ru Ru Ru Ru Ru Ru Ru Ru Ru Ru Ru Ru Ru Ru Ru Ru Ru Ru Ru Ru Ru Ru Ru Ru Ru Ru Ru Ru Ru Ru Ru Ru Ru Ru Ru Ru Ru Ru Ru Ru Ru Ru Ru Ru Ru Ru Ru Ru Ru Ru Ru Ru Ru Ru Ru Ru Ru Ru Ru Ru Ru Ru Ru Ru Ru Ru Ru Ru Ru Ru Ru Ru Ru Ru Ru Ru Ru Ru Ru Ru Ru Ru Ru Ru Ru Ru Ru Ru Ru Ru Ru Ru Ru Ru Ru Ru Ru Ru Ru Ru Ru Ru Ru Ru Ru Ru Ru Ru Ru Ru Ru Ru Ru Ru Ru Ru Ru Ru Ru Ru Ru Ru Ru Ru Ru Ru Ru Ru Cl", "lowest_form_A": [[1.35, 8.22, 0.0], [1.35, 1.65, 0.0], [1.35, 4.11, 1.18], [0.0, 6.35, 1.33], [0.0, 6.35, 23.74], [1.35, 4.11, 23.9], [4.06, 8.22, 0.0], [4.06, 1.65, 0.0], [4.06, 4.11, 1.18], [2.7, 6.35, 1.33], [2.7, 6.35, 23.74], [4.06, 4.11, 23.9], [6.76, 8.22, 0.0], [6.76, 1.65, 0.0], [6.76, 4.11, 1.18], [5.41, 6.35, 1.33], [5.41, 6.35, 23.74], [6.76, 4.11, 23.9], [1.35, 0.0, 2.21], [0.0, 2.25, 2.38], [0.0, 4.71, 3.4], [1.35, 6.99, 3.53], [-0.0, 0.61, 4.49], [1.35, 2.86, 4.67], [1.35, 5.35, 5.62], [0.0, 7.6, 5.82], [1.35, 1.21, 6.74], [0.01, 3.48, 6.94], [-0.0, 5.96, 7.9], [1.35, 8.21, 8.09], [-0.01, 1.84, 9.02], [1.35, 4.09, 9.1], [1.35, 6.6, 10.25], [-0.0, 8.82, 10.35], [1.35, 2.41, 11.19], [0.01, 0.63, 12.54], [-0.02, 7.24, 12.54], [-0.04, 4.74, 13.59], [1.35, 2.47, 13.86], [-0.0, 8.84, 14.73], [1.35, 6.61, 14.84], [1.35, 4.16, 15.83], [0.0, 1.87, 16.04], [1.35, 8.24, 16.99], [0.0, 5.98, 17.17], [0.01, 3.5, 18.12], [1.35, 1.24, 18.32], [0.0, 7.62, 19.25], [1.35, 5.36, 19.44], [1.35, 2.87, 20.39], [-0.0, 0.62, 20.58], [1.35, 7.0, 21.54], [-0.0, 4.72, 21.67], [0.0, 2.25, 22.7], [1.35, 0.0, 22.86], [4.05, 0.0, 2.21], [2.7, 2.24, 2.38], [2.7, 4.71, 3.4], [4.06, 6.99, 3.53], [2.7, 0.61, 4.49], [4.06, 2.86, 4.67], [4.05, 5.34, 5.63], [2.7, 7.6, 5.82], [4.06, 1.22, 6.75], [2.7, 3.48, 6.94], [2.71, 5.96, 7.9], [4.05, 8.2, 8.08], [2.71, 1.84, 9.02], [4.04, 4.12, 9.18], [4.04, 6.58, 10.2], [2.71, 8.82, 10.35], [4.03, 2.49, 11.21], [2.69, 0.63, 12.53], [2.72, 7.24, 12.54], [2.74, 4.74, 13.59], [4.05, 2.49, 13.86], [2.7, 8.84, 14.73], [4.05, 6.59, 14.88], [4.04, 4.14, 15.87], [2.7, 1.86, 16.04], [4.06, 8.23, 17.0], [2.7, 5.98, 17.17], [2.7, 3.5, 18.12], [4.05, 1.24, 18.32], [2.7, 7.62, 19.25], [4.05, 5.36, 19.44], [4.06, 2.87, 20.39], [2.7, 0.62, 20.58], [4.06, 7.0, 21.54], [2.7, 4.72, 21.67], [2.7, 2.25, 22.7], [4.05, 0.0, 22.86], [6.76, 0.0, 2.21], [5.41, 2.25, 2.38], [5.41, 4.71, 3.4], [6.76, 6.99, 3.53], [5.41, 0.61, 4.49], [6.76, 2.86, 4.67], [6.76, 5.34, 5.63], [5.41, 7.6, 5.81], [6.75, 1.22, 6.75], [5.41, 3.49, 6.97], [5.41, 5.97, 7.89], [6.77, 8.2, 8.08], [5.41, 1.84, 9.04], [6.77, 4.12, 9.18], [6.77, 6.58, 10.2], [5.41, 8.78, 10.32], [6.78, 2.49, 11.21], [5.41, 4.72, 11.34], [5.41, 0.67, 12.54], [5.4, 7.19, 12.51], [5.41, 4.73, 13.69], [6.76, 2.49, 13.86], [5.41, 8.82, 14.74], [6.76, 6.59, 14.88], [6.77, 4.14, 15.87], [5.41, 1.87, 16.06], [6.76, 8.23, 17.0], [5.41, 5.98, 17.18], [5.41, 3.5, 18.14], [6.76, 1.24, 18.32], [5.41, 7.62, 19.25], [6.76, 5.36, 19.44], [6.76, 2.87, 20.39], [5.41, 0.62, 20.58], [6.76, 7.0, 21.54], [5.41, 4.72, 21.67], [5.41, 2.25, 22.69], [6.76, 0.0, 22.86], [1.35, 4.7, 11.65]], "top_of_the_easiest_route_A": [[1.35, 8.22, 0.0], [1.35, 1.65, 0.0], [1.35, 4.11, 1.18], [0.0, 6.35, 1.33], [0.0, 6.35, 23.74], [1.35, 4.11, 23.9], [4.06, 8.22, 0.0], [4.06, 1.65, 0.0], [4.06, 4.11, 1.18], [2.7, 6.35, 1.33], [2.7, 6.35, 23.74], [4.06, 4.11, 23.9], [6.76, 8.22, 0.0], [6.76, 1.65, 0.0], [6.76, 4.11, 1.18], [5.41, 6.35, 1.33], [5.41, 6.35, 23.74], [6.76, 4.11, 23.9], [1.35, 0.0, 2.2], [-0.0, 2.25, 2.37], [-0.0, 4.72, 3.39], [1.35, 7.0, 3.52], [-0.01, 0.61, 4.49], [1.35, 2.86, 4.66], [1.35, 5.35, 5.63], [0.0, 7.62, 5.81], [1.34, 1.24, 6.74], [-0.01, 3.51, 6.94], [-0.0, 5.98, 7.9], [1.35, 8.18, 8.08], [-0.04, 1.83, 8.98], [1.36, 4.12, 9.2], [1.31, 6.56, 10.24], [-0.02, 8.84, 10.34], [-0.85, 4.9, 11.54], [-0.04, 0.6, 12.53], [-0.0, 7.22, 12.6], [0.02, 4.76, 13.78], [1.34, 2.48, 13.86], [-0.0, 8.81, 14.75], [1.37, 6.59, 14.93], [1.37, 4.12, 15.95], [0.01, 1.84, 16.04], [1.36, 8.22, 17.01], [-0.0, 5.97, 17.19], [-0.01, 3.48, 18.14], [1.35, 1.22, 18.33], [0.0, 7.6, 19.26], [1.35, 5.34, 19.44], [1.36, 2.86, 20.4], [0.0, 0.61, 20.58], [1.35, 6.99, 21.55], [0.0, 4.71, 21.68], [0.0, 2.25, 22.7], [1.35, 0.0, 22.86], [4.05, 0.0, 2.21], [2.7, 2.25, 2.37], [2.7, 4.72, 3.39], [4.05, 7.0, 3.52], [2.7, 0.62, 4.49], [4.05, 2.86, 4.66], [4.04, 5.35, 5.62], [2.7, 7.61, 5.82], [4.04, 1.24, 6.75], [2.7, 3.51, 6.96], [2.7, 5.98, 7.89], [4.05, 8.22, 8.06], [2.72, 1.84, 8.99], [4.08, 4.11, 9.13], [4.1, 6.61, 10.19], [2.71, 8.78, 10.33], [4.12, 2.52, 11.22], [2.96, 4.77, 11.36], [2.74, 0.63, 12.52], [2.72, 7.19, 12.54], [2.7, 4.72, 13.74], [4.05, 2.46, 13.85], [2.72, 8.8, 14.74], [4.09, 6.56, 14.86], [4.07, 4.12, 15.89], [2.7, 1.84, 16.05], [4.06, 8.22, 17.0], [2.72, 5.97, 17.19], [2.72, 3.48, 18.14], [4.06, 1.22, 18.33], [2.71, 7.6, 19.26], [4.06, 5.34, 19.45], [4.06, 2.86, 20.4], [2.7, 0.61, 20.58], [4.06, 6.99, 21.55], [2.71, 4.71, 21.68], [2.7, 2.25, 22.7], [4.06, 0.0, 22.86], [6.76, 0.01, 2.21], [5.41, 2.25, 2.37], [5.4, 4.71, 3.39], [6.76, 7.0, 3.52], [5.4, 0.61, 4.49], [6.76, 2.86, 4.67], [6.76, 5.36, 5.62], [5.4, 7.61, 5.8], [6.76, 1.24, 6.76], [5.41, 3.51, 6.92], [5.4, 5.98, 7.88], [6.76, 8.25, 8.02], [5.39, 1.83, 9.0], [6.74, 4.1, 9.13], [6.68, 6.69, 10.09], [5.41, 8.89, 10.37], [6.65, 2.45, 11.21], [5.42, 0.59, 12.54], [5.44, 7.15, 12.49], [5.4, 4.66, 13.46], [6.76, 2.45, 13.86], [5.41, 8.81, 14.7], [6.75, 6.58, 14.88], [6.75, 4.12, 15.87], [5.41, 1.85, 16.05], [6.76, 8.22, 17.0], [5.41, 5.96, 17.18], [5.42, 3.48, 18.15], [6.76, 1.22, 18.33], [5.41, 7.6, 19.26], [6.76, 5.34, 19.45], [6.76, 2.86, 20.4], [5.41, 0.61, 20.58], [6.76, 6.99, 21.55], [5.41, 4.71, 21.68], [5.41, 2.24, 22.7], [6.76, 0.0, 22.86], [0.96, 3.34, 11.47]]}, "run_times": ["search for forms and paths on the learned potential PET-MAD, 30 runs (95 to 133 atoms): 2 to 1,415 s each on 8 vCPUs (AMD EPYC, Intel Xeon).", "search for forms and paths on the learned potential PET-MAD, 2 runs (131 to 133 atoms): 2,076 to 4,320 s each on 16 vCPUs (Intel Xeon).", "force constants on the learned potential PET-MAD, from which DFT's optimiser starts, 21 runs (131 to 133 atoms): 34 to 236 s each on 8 vCPUs (AMD EPYC, Intel Xeon).", "r²SCAN relaxations of forms, paths and saddles in the DFT code, 27 runs (131 to 133 atoms): 11 to 182 s each on one H100.", "r²SCAN single point, with a search for lower electronic states, in the DFT code, 19 runs (131 to 133 atoms): 44 to 66 s each on one H100.", "PBEsol stresses of the perfect crystal, for its lattice, in the DFT code (2 atoms): 13 s on 16 vCPUs (AMD EPYC).", "PBEsol single point, with a search for lower electronic states, in the DFT code, 10 runs (131 to 133 atoms): 22 to 30 s each on one H100.", "RPBE stresses of the perfect crystal, for its lattice, in the DFT code (2 atoms): 13 s on 16 vCPUs (AMD EPYC).", "RPBE single point, with a search for lower electronic states, in the DFT code, 10 runs (131 to 133 atoms): 22 to 31 s each on one H100.", "r²SCAN single point, with a search for lower electronic states, in the DFT code (132 atoms): 42 s on one H200.", "r²SCAN relaxations of forms, paths and saddles in the DFT code, 9 runs (95 to 97 atoms): 210 to 1,091 s each on 8 vCPUs (AMD EPYC 9755, Intel Xeon 6975P-C).", "r²SCAN single point, with a search for lower electronic states, in the DFT code, 9 runs (95 to 97 atoms): 676 to 1,368 s each on 8 vCPUs (AMD EPYC, AMD EPYC 9755, Intel Xeon).", "PBEsol single point, with a search for lower electronic states, in the DFT code, 7 runs (95 to 97 atoms): 264 to 459 s each on 8 vCPUs (AMD EPYC, AMD EPYC 9755).", "RPBE single point, with a search for lower electronic states, in the DFT code, 7 runs (95 to 97 atoms): 291 to 627 s each on 8 vCPUs (AMD EPYC, AMD EPYC 9755, Intel Xeon)."]}